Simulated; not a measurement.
{"property": "adsorption energy", "adsorbate": "C2H6", "adsorbate_name": "ethane", "adsorbate_formula": "C2H6", "surface": "bare wurtzite ZnO(10-10)", "series": ["Adsorption of ethyl compounds, EtX, on bare wurtzite ZnO(10-10), changing the head group X", "Adsorption of C2H6 on the bare nonpolar faces of hexagonal semiconductors, changing the compound", "Adsorption of C2H6 on bare oxides, changing the oxide", "Adsorption of C2H6 on wurtzite ZnO(10-10), changing how the surface is ended"], "definition": "The energy of the slab with one adsorbate, less those of the relaxed clean slab and the free adsorbate, so that a negative one means binding. It has no zero-point, thermal or spin–orbit term.", "method": "Plane-wave PAW DFT, with a dipole correction and Gaussian smearing of 0.01 eV, extrapolated to none. r²SCAN+rVV10 relaxed the slabs at a cutoff of 570 eV with the Γ point. rev-vdW-DF2, RPBE-D3, HSE06-D3 and ωB97M-V are self-consistent single points on those structures, at 510 eV (570 for ωB97M-V). D3 is the dftd3 library's, with zero damping for RPBE and Becke–Johnson damping for HSE06. The free adsorbate is in a box, at Γ. The DFT code's cutoffs are the middle of a smooth edge, and its single points have its search for lower electronic states. The slab's runs have no spin, and that with the adsorbate was tested for a magnetic state.", "slab": "The slab was cut from the bulk crystal, with 4 bilayers, of which the lowest 2 are held. Its back is bare and relaxed. Its cell has 64 Zn and 64 O, and one adsorbate on one side, which is 0.75 per nm².", "search": "The learned potential PET-MAD with D3 proposed poses from 80 starts and 48 further moves. DFT took a few steps in 10 trials, and went on to relax 4. The search was for the whole molecule, and didn't look for its reactions, whose products may lie much lower. Starts were put in contact, so a barrier may lie between the gas and a structure here.", "known_errors": "Against 25 measured energies of small molecules on bare MgO, TiO₂ and ZnO, r²SCAN+rVV10 passed our check. It missed them by 0.12 eV on average (20% of their mean), always binding too strongly, and changes between like cases by 0.08 eV (23%). The other methods' errors in the energies were 9% in rev-vdW-DF2, 17% in RPBE-D3, 24% in HSE06-D3 and 19% in ωB97M-V. In 76 adsorptions of molecules on silicon and, less often, its oxide and nitride, mostly weak ones, the mean differences from our values corrected to CCSD(T) were 8% (0.05 eV) for r²SCAN+rVV10, 10% for rev-vdW-DF2, 12% for ωB97M-V, 15% for RPBE-D3 and 17% for HSE06-D3. In 70 random cases, two searches that were at least as thorough as this one differed by over 0.05 eV in five (by up to 1.2 eV, or about 50%), and in a sixth only one of them found a minimum with the molecule whole. So a lower structure is missed in a few per cent or more. In 25 cases, 1.3 to 2 times the area moved the energy by 0.02 eV on average (1%), and 0.19 at most. In 27 cases on nine crystalline faces, a slab half as thick again moved it by 0.01 eV on average (1%) and 0.08 at most, but on rutile TiO₂(110) the thickness moved it by up to 0.3 eV (12%).", "adsorption_energy_eV": {"r²SCAN+rVV10": -0.47, "rev-vdW-DF2": -0.33, "RPBE-D3": -0.45, "HSE06-D3": -0.44, "ωB97M-V": -0.45}, "agreement": "The 5 functionals agree on the sign. They span 0.14 eV, or 30% of r²SCAN+rVV10's value.", "in_r²SCAN+rVV10": {"geometry": {"about": "A bond here is a distance within 0.4 Å of the sum of two covalent radii, or 0.3 Å with H, and a partial one within about 0.7 Å.", "binding": "Its H is near enough to the surface's Zn for a long or partial bond.", "bonds_to_the_surface": {"adsorbate H (which had bonds to 1 C) to surface Zn (which had bonds to 3 O)": {"ang": [2.18], "bond_index_ICOBI": [0.01]}}, "height_of_its_lowest_C_over_the_outermost_O_ang": 2.3, "its_most_changed_bonds_free_and_adsorbed_ang": {"C–H": [[1.091, 1.103], [1.091, 1.098], [1.091, 1.095], [1.091, 1.093]], "C–C": [[1.522, 1.526]]}, "largest_move_in_the_slab_but_for_H_ang": {"Zn": 0.09}, "shortest_distance_to_its_periodic_images_ang": 8.63}, "parts_of_the_energy_eV": {"straining_the_slab": 0.02, "straining_the_adsorbate": 0.05, "joining_the_two_in_those_shapes": -0.54}, "rVV10's_term_within_the_whole_eV": -0.21, "bader_charges_e": {"net_on_the_adsorbate's_atoms": 0.03, "at_its_closest_bonds_before_and_after": {"adsorbate H (which had bonds to 1 C)": [-0.02, -0.02], "surface Zn (which had bonds to 3 O)": [1.25, 1.26]}}, "dipole_of_the_free_adsorbate_debye": 0.0, "shift_of_the_vacuum_level_on_adsorption_eV": -0.33, "structure": {"about": "In Å, from the slab's nearest atom, with z along the outward normal.", "cell_ang": [[12.903, 0.0, 0.0], [0.0, 10.392, 0.0], [0.0, 0.0, 30.0]], "adsorbate": ["C -2.00 -0.66 2.60", "C -0.49 -0.90 2.56", "H -2.55 -1.52 2.21", "H -2.26 0.25 2.05", "H -2.34 -0.49 3.62", "H -0.18 -1.42 1.64", "H -0.17 -1.59 3.34", "H 0.07 0.02 2.69"], "nearest_atoms_of_the_slab": ["Zn 0.00 0.00 0.00", "Zn -3.21 0.00 -0.05", "O 0.00 -3.37 0.25", "O -3.22 1.83 0.25", "O -3.21 -3.36 0.27", "O -1.60 -0.79 -0.73", "Zn -1.61 -2.75 -0.58", "O 1.61 -0.79 -0.70", "O 0.00 1.83 0.27", "Zn 1.62 -2.76 -0.57", "Zn -1.61 2.43 -0.57", "O -4.83 -0.79 -0.70", "Zn -4.83 -2.76 -0.56"]}}, "orbital_levels_from_the_vacuum_eV": {"about": "A thin slab's edges differ from a thick crystal's, and may be those of either face. An empty level within 1.2 eV of the vacuum is left out.", "r²SCAN+rVV10": {"clean_slab_over_the_whole_zone": {"highest_filled": -5.9, "lowest_empty": -4.64}, "free_adsorbate": {"highest_filled": -8.42}, "with_the_adsorbate_on_the_mesh": {"highest_filled": -5.57, "lowest_empty": -4.3, "shares_of_those_on_the_adsorbate": [0.0, 0.01]}}, "HSE06": {"clean_slab_over_the_whole_zone": {"highest_filled": -6.7, "lowest_empty": -4.16}, "free_adsorbate": {"highest_filled": -9.18}, "with_the_adsorbate_on_the_mesh": {"highest_filled": -6.41, "lowest_empty": -3.84, "shares_of_those_on_the_adsorbate": [0.0, 0.01]}}}, "runs_below": "They are those on the slab with its adsorbate, and any that ran out of memory. The references' had like inputs, and are left out with their warnings. The first steps were stopped after six on purpose, which the DFT code can call a failure.", "run_times": ["search for poses with the learned potential PET-MAD-S 1.6.0 and D3 (136 atoms): 1,261 s on 16 vCPUs (AMD EPYC).", "r²SCAN+rVV10 first steps from several poses in the DFT code, 3 runs (136 atoms): 240 to 696 s each on 8 vCPUs (AMD EPYC, Intel Xeon).", "r²SCAN+rVV10 relaxation, 3 runs (136 atoms): 237 to 862 s each on 8 vCPUs (AMD EPYC, Intel Xeon).", "r²SCAN+rVV10 single point (136 atoms): 354 s on 8 vCPUs (Intel Xeon).", "rev-vdW-DF2 and RPBE single points (136 atoms): 105 s on 8 vCPUs (Intel Xeon).", "HSE06 single point (136 atoms): 967 s on 8 vCPUs (Intel Xeon).", "run in the DFT code that needed more memory: 795 s on 8 vCPUs (Intel Xeon).", "ωB97M-V single point (136 atoms): 629 s on 16 vCPUs (AMD EPYC)."]}